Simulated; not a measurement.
{"formula": "YPd2Au3", "space_group": "Imm2", "property": "optical response and colour of a metal", "method": {"name": "r²SCAN", "program": "dft", "known_error": "In our tests on 21 metals, its reflectance near 633 nm missed the measured one by 4 percentage points in the median, but by 19 to 28 in copper, TiN and AuAl₂, and in an earlier test by 38 in VN."}, "notes": ["The spectrum is that of independent particles, without local fields or spin–orbit coupling. The free electrons' damping isn't calculated, but taken as 0.1 eV. The transitions between bands are smeared by 0.1 eV, and their lifetimes, which would smooth peaks and dips, are left out.", "A reflectance is a flat surface's at normal incidence, and the colour is that of its mirror reflection in daylight. They and ε are means over polarisations. The film is free-standing and has that mean ε, and the sunlight is AM1.5G. The sphere is far smaller than the wavelength, and a value for a range is a mean over photon energy.", "r²SCAN puts the filled d bands of Au too high, so any transitions from them begin too low, in a true metal by some tenths of an eV.", "The lowest plasmon is taken as the first energy at which ε₁ rises through zero with an ε₂ under 2, or under 5 if that zero is sharp. The strongest peak of energy loss can lie far higher. Over 8 eV ε₁ often grazes zero, so the plasmon can be many eV wide, and another zero could have counted. Its energy hasn't been tested against measurement."], "values": {"unscreened_plasma_energy_of_free_electrons_eV": 3.6, "least_unscreened_plasma_energy_over_polarisations_eV": 3.16, "polarisation_of_plasmon_and_onset": "along a", "lowest_plasmon_eV": 9.2, "interband_onset_eV": null, "reflectance_percent": {"450 nm": 57, "550 nm": 58, "633 nm": 61, "650 nm": 62}, "permittivity_at_633_nm": {"ε1": -5.7, "ε2": 24}, "interband_ε2": {"0.5 eV": 20, "0.75 eV": 28, "1 eV": 42, "1.25 eV": 48, "1.5 eV": 34, "2 eV": 23, "3 eV": 11, "5 eV": 7.5}, "plasmonic_quality_−ε1/ε2_at_633_nm": 0.23, "colour_CIELAB": {"L*": 81, "a*": 2, "b*": 2, "C*": 2}, "sunlight_absorbed_by_an_opaque_piece_percent": 40, "daylight_through_a_10_nm_film_percent": 22, "width_of_hyperbolic_range_eV": 0.0, "absorption_of_a_small_sphere_in_water_um2_per_um3": {"400 to 700 nm": 17, "700 to 1350 nm": 3.6}, "mean_interband_ε2_from_800_to_2500_nm": 36}, "structure": {"cell": {"a": 5.382, "b": 5.426, "c": 7.566}, "sites": [["Y", "2a", 0, 0, 0], ["Pd", "4d", 0, 0.2493, 0.3713], ["Au", "2b", 0, 0.5, 0.742], ["Au", "4c", 0.2496, 0, 0.6204]], "relaxed_in": "r²SCAN", "starting_structure": "a guess, made by putting other elements into another crystal's structure, and relaxing or resizing it with learned potentials"}, "ground_state": {"method": "r²SCAN", "program": "dft", "energy_above_hull_meV_per_atom": 0, "magnetic_order": "none"}, "notes_on_the_results": {"notes": ["The free electrons' plasma energy is 3.60 eV (4.0 along a, 3.2 along b and 3.6 along c). The plasmon is given for light polarised along a, where the crystal conducts best. That polarisation's ε₁ first rises through zero at 0.54 eV, but with an ε₂ of 30 that is too damped to count as a plasmon. The lowest zero that is sharp, or has little loss, is the plasmon at 9.20 eV.", "Up to 8 eV, the mean ε₂ of the transitions between bands has a local peak of 49 at 1.2 eV. For light polarised along a, the ε₂ of the transitions between bands is already over 1 at 0.3 eV, the lowest energy that is looked at, so no onset is given. A clear window, in which it stays under 1 just above the plasmon, is looked for only where the plasmon lies under 5 eV.", "At 633 nm, depending on the polarisation, it reflects 65% along a, 59% along b and 60% along c, a contrast of 7 points by the unrounded values.", "The absorption of a small sphere of it in water has no strong, clear peak between 0.5 and 5 eV, but rises to 66 μm² per μm³ by 5 eV. The sphere's plasmon needs ε₁ near −3.5 and a small ε₂.", "From 3.71 eV to 4.59 eV, ε₁ is negative for one polarisation and positive for another, and that is the widest of several such stretches. But to count as hyperbolic it has to be larger in size than ε₂ in both, and no such range is 0.05 eV wide. Within that stretch it comes nearest at 4.41 eV, where ε is 0.83 + 8.5i along a, −0.88 + 9.3i along b and 0.35 + 8.7i along c."]}, "run_times": {"this_property": ["r²SCAN single point with independent-particle optics (6 atoms, 8×8×8 k-mesh, 48 empty bands): 33 min on 4 vCPUs (AMD EPYC)."]}}